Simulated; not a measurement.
{"formula": "PtBi3Te", "space_group": "P2_1/m", "property": "relaxed structure and formation energy", "method": {"name": "r²SCAN+rVV10", "program": "dft", "known_error": "On layered crystals in our tests, it missed measured formation enthalpies by 0.08 eV per atom and volumes by 1.9% on average. Its competing phases and elements may have used any of our builds. Put on one zero, their energies agreed within 0.13 meV per atom in nine of ten, but about one magnetic run in fifty ended in another state."}, "notes": ["The values with spin–orbit coupling rest on a further run, with no atom moved. All the others leave it out. In our tests on four compounds of Pb, formation energies lay 0.12 eV per atom below measured enthalpies on average without the coupling, and 0.03 below with it.", "The hull is built from a list of measured and predicted phases of these elements, in the same method. Most of those were relaxed by a learned potential and then loosely by DFT, which in a few left the potential's cell as it was.", "In our tests the cohesive energies of 22 transition metals missed by 0.4 eV per atom on average, and a compound carries its elements' errors in proportion.", "Without spin–orbit coupling, which lowers free atoms of Tl, Pb, Bi and Po, the cohesive energy is too high.", "The states at the Fermi level are averaged over about 0.1 eV.", "A label such as Bi1 counts that element's sites, in the structure's order.", "The formation energy is relative to fcc Pt, rhombohedral Bi and trigonal Te.", "Our list of phases has no other structure of this formula, so none was compared."], "caution": "Some of these results are doubtful; see the notes after them.", "structure": {"cell": {"a": 9.353, "b": 4.2, "c": 8.725, "beta": 122.06}, "sites": [["Pt", "2e", -0.0274, 0.25, 0.3708], ["Bi", "2e", 0.1138, 0.25, 0.1494], ["Bi", "2e", 0.2308, 0.25, 0.8433], ["Bi", "2e", 0.7566, 0.25, 0.4932], ["Te", "2e", 0.5211, 0.25, 0.7822]], "relaxed_in": "r²SCAN+rVV10", "before_relaxation": {"source": "a calculated one from the Alexandria database", "space_group": "P2_1/m", "cell": {"a": 8.6, "b": 4.308, "c": 9.159, "beta": 115.3}, "sites": [["Pt", "2e", 0.0162, 0.25, 0.3988], ["Bi", "2e", 0.1337, 0.25, 0.1507], ["Bi", "2e", 0.1852, 0.25, 0.7864], ["Bi", "2e", 0.7331, 0.25, 0.4874], ["Te", "2e", 0.5701, 0.25, 0.7846]]}}, "values": {"formation_energy_eV_per_atom": -0.153, "energy_above_hull_meV_per_atom": 103, "cohesive_energy_eV_per_atom": 3.41, "band_gap_eV": 0.0, "states_at_fermi_level_per_eV_per_atom": 0.29, "unenhanced_sommerfeld_coefficient_mJ_per_K2_per_mol_of_atoms": 0.69, "density_g_per_cm3": 10.86, "volume_Å3_per_atom": 29.05, "magnetic_order": "none", "formation_energy_with_spin_orbit_eV_per_atom": -0.089, "band_gap_with_spin_orbit_eV": 0.0, "states_at_fermi_level_with_spin_orbit_per_eV_per_atom": 0.33, "dimensions_of_bonding": 2, "is_polar": false, "nearest_neighbours_Å": {"Pt–Bi": 2.74, "Bi–Te": 3.03}, "neighbours": {"Pt": "6 Bi at 2.74 to 3.01 Å and 2 Pt at 2.92 Å", "Bi1": "1 Pt at 2.86 Å and 5 Bi (2 at 3.14, 1 at 3.38 and 2 at 3.40 Å)", "Bi2": "2 Pt at 2.78 Å, 3 Te (1 at 3.03 and 2 at 3.52 Å) and 1 Bi at 3.38 Å [1 more Pt at 3.50 Å]", "Bi3": "3 Pt (1 at 2.74 and 2 at 3.01 Å), 2 Te at 3.21 Å and 2 Bi at 3.40 Å", "Te": "5 Bi (1 at 3.03, 2 at 3.21 and 2 at 3.52 Å)"}, "lowest_mixture_of_other_formulas": [{"formula": "PtBi2", "space_group": "Pbca", "share_of_atoms": 0.6, "formation_energy_eV_per_atom": -0.274, "structure_is_from": "the Materials Project"}, {"formula": "Bi4Te3", "space_group": "R-3m", "share_of_atoms": 0.233, "formation_energy_eV_per_atom": -0.202, "structure_is_from": "the Materials Project"}, {"formula": "Bi2Te3", "space_group": "R-3m", "share_of_atoms": 0.167, "formation_energy_eV_per_atom": -0.268, "structure_is_from": "the Materials Project"}], "energy_above_that_mixture_meV_per_atom": 103}, "notes_on_the_results": {"notes": ["DFT reaches this structure both by itself and after a learned potential has taken the relaxation's first steps. No distortion of lower symmetry was looked for, except any that an order of spins or orbitals brings, so the crystal may be unstable against one.", "The crystal's relaxation moved far from the starting structure.", "Through its 3 Te, Bi2 shares edges with 3 Bi, and corners with 6 Bi (Bi–Te–Bi 72 to 163°). Through its 2 Te, Bi3 shares an edge with 1 Bi, and corners with 6 Bi (Bi–Te–Bi 72 to 163°). That count leaves out Pt.", "The strongest bonds, judged by their lengths, form layers, and the shortest contact between those is Bi–Te at 3.52 Å. The longer bonds between the layers would make it count as three-dimensional if all were about 0.1 Å shorter, so calling it layered says little about how firmly the layers hold.", "No moments survive from a start with parallel spins.", "Its electrons could fill whole bands, but these overlap the next by at least 1.67 eV."]}, "run_times": {"relaxation_and_ground_state": ["The learned potential PET-MAD, first guess at the structure, which DFT may not use (10 atoms): 15 s on 4 vCPUs (Intel Xeon).", "r²SCAN+rVV10 single point, 3 runs (10 atoms): from 13 s (112 k-points, light settings) to 26 s (32 k-points, spin-polarised) on 4 vCPUs (AMD EPYC), summing to 55 s.", "r²SCAN+rVV10 single point (10 atoms, 112 k-points, spin-polarised, light settings): 9 s on 16 vCPUs (AMD EPYC).", "r²SCAN+rVV10 relaxation, 7 runs (10 atoms): from 12 s (60 k-points, 7 steps) to 43 s (144 k-points, 17 steps) on 16 vCPUs, summing to 3.4 min.", "r²SCAN+rVV10 single point with band energies (10 atoms, 150 k-points, bands at 216 k-points): 22 s on 16 vCPUs (AMD EPYC).", "r²SCAN+rVV10 single point with density of states (10 atoms, 72 k-points, 576-point k-mesh for the density of states): 11 s on 16 vCPUs (AMD EPYC).", "r²SCAN+rVV10+SOC single point with density of states (10 atoms, 72 k-points, 576-point k-mesh for the density of states): 46 s on 16 vCPUs (AMD EPYC).", "Together these used 83 vCPU-minutes."]}}